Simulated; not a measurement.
{"formula": "Mg4Pd15Zn", "space_group": "P4/mmm", "property": "Bader charges", "method": {"name": "r²SCAN, with Bader's analysis of the density", "program": "our DFT code", "known_error": "In our tests on over 100 crystals, our DFT code's and VASP's mean charges of an element differed by 0.01 e in the median, and by about 0.3 e at most, in perchlorates, where our DFT code's match a calculation with all the electrons."}, "notes": ["Sites are numbered by element in the order of the structure's list, and are given only where an element's atoms differ by 0.05 e or more.", "A Bader charge is not an oxidation state: in a salt it's usually smaller, and in an alloy it also counts how the atoms share the space.", "Our own script averages the atoms' charges, and gives any maximum of the density on a bond between two like atoms of a non-metal or metalloid to those atoms.", "Electrons between the atoms, as in an electride, count as an atom's unless the density has a maximum there."], "values": {"mean_charges_e": {"Mg": 1.62, "Pd": -0.47, "Zn": 0.58}, "charges_of_unlike_sites_e": {"Pd1": -0.18, "Pd2": -0.54, "Pd3": -0.55, "Pd4": -0.55, "Pd5": -0.37, "Pd6": -0.53}, "mean_basin_volumes_Å3": {"Mg": 5.3, "Pd": 17.9, "Zn": 11.2}}, "structure": {"cell": {"a": 3.922, "c": 19.587}, "sites": [["Mg", "2g", 0, 0, 0.1971], ["Mg", "2g", 0, 0, 0.3992], ["Pd", "1c", 0.5, 0.5, 0], ["Pd", "2e", 0, 0.5, 0.5], ["Pd", "2h", 0.5, 0.5, 0.198], ["Pd", "2h", 0.5, 0.5, 0.3991], ["Pd", "4i", 0, 0.5, 0.0966], ["Pd", "4i", 0, 0.5, 0.2984], ["Zn", "1a", 0, 0, 0]], "relaxed_in": "r²SCAN", "starting_structure": "a calculated one from the Alexandria database"}, "ground_state": {"method": "r²SCAN", "program": "our DFT code", "energy_above_hull_meV_per_atom": 19, "magnetic_order": "none"}, "run_times": {"this_property": ["Our DFT code, r²SCAN single point with Bader charges (20 atoms, 864 k-points): 56 s on 16 vCPUs (Intel Xeon)."]}}